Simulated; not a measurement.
{"formula": "CsMnAs", "space_group": "P4/nmm", "property": "band gap", "method": {"name": "HSE06, without phonons or spin–orbit coupling", "program": "dft", "known_error": "We have no test on such magnets, and in our tests on 44 magnetic insulators of 3d metals HSE06 missed the measured gap by 0.7 eV on average."}, "notes": ["Whether the gap is direct is judged in the zone of the magnetic cell, which is twice as large as the crystal's primitive cell and folds its bands.", "The remaining notes are on the crystal's structure and ground state.", "r²SCAN+rVV10 can choose the wrong magnetic order, or give one to a crystal that really has none."], "caution": "The crystal's structure or ground state is in some doubt; see the notes after the results.", "values": {"band_gap_eV": 1.63, "gap_type": "direct", "least_direct_gap_eV": 1.63}, "structure": {"origin_choice": 2, "cell": {"a": 4.389, "c": 8.779}, "sites": [["Cs", "2c", 0.25, 0.25, 0.3537], ["Mn", "2a", 0.75, 0.25, 0], ["As", "2c", 0.25, 0.25, 0.8413]], "relaxed_in": "r²SCAN+rVV10", "starting_structure": "a calculated one from the Materials Project"}, "ground_state": {"method": "r²SCAN+rVV10", "program": "dft", "energy_above_hull_meV_per_atom": 0, "band_gap_eV": 1.02, "magnetic_order": "antiferromagnetic"}, "notes_on_the_results": {"notes": ["The remaining notes are on the crystal's structure and ground state.", "The crystal's relaxation moved far from the starting structure."]}, "run_times": {"this_property": ["HSE06 single point with band energies (12 atoms, 36 k-points, bands at 5 k-points, spin-polarised): 51 s on 16 vCPUs (AMD EPYC)."]}}